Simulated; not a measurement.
{"formula": "Ti3Nb3Sn2", "space_group": "R32", "property": "Bader charges", "method": {"name": "r²SCAN, with Bader's analysis of the density", "program": "our DFT code", "known_error": "In our tests on over 100 crystals, our DFT code's and VASP's mean charges of an element differed by 0.01 e in the median, and by about 0.3 e at most, in perchlorates, where our DFT code's match a calculation with all the electrons."}, "notes": ["A Bader charge is not an oxidation state: in a salt it's usually smaller, and in an alloy it also counts how the atoms share the space.", "Our own script averages the atoms' charges, and gives any maximum of the density on a bond between two like atoms of a non-metal or metalloid to those atoms.", "Electrons between the atoms, as in an electride, count as an atom's unless the density has a maximum there.", "The values leave out spin–orbit coupling."], "caution": "The crystal's structure or ground state is in some doubt; see the notes after the results.", "values": {"mean_charges_e": {"Ti": 0.98, "Nb": -0.07, "Sn": -1.35}, "mean_basin_volumes_Å3": {"Ti": 12.3, "Nb": 19.7, "Sn": 25.2}}, "structure": {"cell": {"a": 7.444, "c": 9.146}, "sites": [["Ti", "9d", 0.7417, 0, 0], ["Nb", "9e", 0.2428, 0, 0.5], ["Sn", "6c", 0, 0, 0.2443]], "relaxed_in": "r²SCAN", "starting_structure": "a calculated one from the Materials Project"}, "ground_state": {"method": "r²SCAN", "program": "our DFT code", "energy_above_hull_meV_per_atom": 44, "magnetic_order": "ferromagnetic"}, "notes_on_the_results": {"notes": ["The remaining notes are on the crystal's structure and ground state.", "DFT often gives a metal weak moments that the real one lacks, so this one's may not be real."]}, "run_times": {"this_property": ["Our DFT code, r²SCAN single point with Bader charges (8 atoms, 864 k-points, spin-polarised): 46 s on 16 vCPUs (AMD EPYC)."]}}